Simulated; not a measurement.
{"formula": "Li5AmO6", "space_group": "C2/m", "property": "effective masses", "method": {"name": "r²SCAN without spin–orbit coupling or phonons, as the bare bands' conductivity masses, averaged over each edge's carriers at 300 K", "program": "The DFT code and BoltzTraP2 26.3.1"}, "notes": ["A carrier's mass is the harmonic mean over directions.", "The distance to the next band is the least at one k-point, among the states within 0.1 eV of the edge.", "A density-of-states mass is that of one band with both spins which would hold as many carriers.", "The moments are held in their order, which a real crystal may have lost at 300 K. Another order, even of nearly the same energy, can halve or double a heavy mass.", "In reality an actinide's 5f bands are much changed by spin–orbit coupling and by correlation, which are left out, so the figures for any edge that is made of them are only a rough guide.", "Coordinates of k are in the reciprocal axes of the conventional cell.", "The remaining notes are on the crystal's structure and ground state.", "Nearly all the compounds of Am from which the hull is built are copies of like elements' compounds, so a missing competing phase is likelier than usual.", "A partly filled 5f shell has several states in r²SCAN, and a calculation can end in one that is up to 0.1 eV per atom above the lowest, with another gap and another ranking of the magnetic orders. In our tests against measurement, r²SCAN bound trivalent americium too weakly, by about 0.8 eV for each Am atom, and tetravalent by 0.4. So it can make americium divalent where it really isn't.", "r²SCAN puts the filled 5f levels of americium too high and the empty ones too low, so the real gap may be much wider than r²SCAN's, as it was by 1.5 to 2 eV in our tests of three dioxides.", "r²SCAN can choose the wrong magnetic order, or give one to a crystal that really has none."], "caution": "Some of these results are doubtful; see the notes after them.", "structure": {"cell": {"a": 5.114, "b": 9.109, "c": 5.075, "beta": 108.06}, "sites": [["Li", "2a", 0, 0, 0], ["Li", "4g", 0, 0.3111, 0], ["Li", "4h", 0, 0.1731, 0.5], ["Am", "2d", 0, 0.5, 0.5], ["O", "4i", 0.2635, 0, 0.7282], ["O", "8j", 0.2391, 0.3421, 0.7442]], "relaxed_in": "r²SCAN", "starting_structure": "a guess, made by putting other elements into another crystal's structure, with its cell estimated from like compounds, by learned potentials and a fit to DFT's volumes"}, "values": {"electron_mass_mₑ": 3.2, "electron_masses_by_direction_mₑ": {"at 5° from [101]": 2.2, "at 5° from [10−1]": 3.2, "along b": 6.1}, "electron_density_of_states_mass_mₑ": 2.1, "effective_density_of_conduction_states_at_300_K_per_cm3": 7.4e+19, "conduction_bottom_at": "Γ", "distance_to_the_next_conduction_band_of_its_spin_eV": 0.27, "distance_to_the_conduction_bottom_of_the_other_spin_eV": 1.17, "hole_mass_mₑ": 4.6, "hole_masses_by_direction_mₑ": {"along b": 2.8, "at 6° from the normal to the bc plane": 4.8, "at 6° from c": 10}, "hole_density_of_states_mass_mₑ": 3.2, "effective_density_of_valence_states_at_300_K_per_cm3": 1.4e+20, "valence_top_at": "zone-boundary point k = (0, 1, 0.5)", "distance_to_the_next_valence_band_of_its_spin_eV": 0.82, "distance_to_the_valence_top_of_the_other_spin_eV": 0.6}, "ground_state": {"method": "r²SCAN", "program": "dft", "energy_above_hull_meV_per_atom": 9, "magnetic_order": "ferromagnetic", "kind_of_order_is_decided_in_this_method": false}, "notes_on_the_results": {"notes": ["The gap of these bands, 0.29 eV, is well under HSE06's, 1.94, so their edges may be other states than the real ones, or have other shapes.", "The remaining notes are on the crystal's structure and ground state.", "The ground state's moments on americium are the spins alone, without the orbital moments that spin–orbit coupling brings. The real moments on americium, and their order, may be quite different, or they may vanish.", "The magnetic order is undecided, since the lowest states are too close to rank with confidence.", "The gap depends on the order: in r²SCAN and on the same k-points, another state, with opposed spins and no net moment, has a gap that is 0.20 eV wider.", "Spin–orbit coupling takes the ground state's largest spin moment from 2.28 to 0.21 μB."], "on_the_method": {"known_error": "We have no test on magnets or on bands as narrow as its electrons' and holes', whose masses depend strongly on the functional, and whose real carriers often hop as small polarons."}}, "run_times": {"this_property": ["r²SCAN single point with band energies, 4 runs (12 atoms, 320 k-points, spin-polarised): from 36 s (bands at 320 k-points) to 48 s (bands at 300 k-points) on 16 vCPUs (Intel Xeon), summing to 2.8 min.", "BoltzTraP2, band interpolation and Boltzmann transport (12 atoms, 3 bands, 410 irreducible k-points): 7 s on 4 vCPUs (AMD EPYC).", "Together these used 45 vCPU-minutes."]}}